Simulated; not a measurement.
{"material": "amorphous SiO₂/largely crystalline HfO₂ with an oxide layer of 50% Be and 50% Mg", "family": "dipole layers between amorphous silica and largely crystalline hafnia", "design": {"dopant": "Mg", "codopant": "Be", "share": 50}, "added_cations_1e14_per_cm2": {"Be": 3.63, "Mg": 3.63}, "method": "Learned potentials made this structure. NEP89 quenched the two films, and PET-MAD relaxed them, and then, with every mass set to 25 u, melted the middle of the stack at 5000 K, held it at 3200 K for 4.5 ps, cooled it to 1400 K in 9 ps and then to 100 K, and relaxed it. r²SCAN in our DFT code at 500 eV (PAW, Γ point, dipole correction) then relaxed it for up to 12 steps, towards 0.12 eV/Å. Atoms tagged 0 stayed where the potentials put them, and those tagged 2 moved as one body. The undoped stacks' and crystalline oxides' values were calculated beforehand in our DFT code, with the same PAW files. A threshold shift is the vacuum step of a blank, which is the same stack with a layer of HfO₂, less this stack's.", "check_against_measurements": {"summary": "This method missed its check against measured shifts twice. At first, against the stack with no layer, only three of La, Al, Y, Mg and Sc had the right sign, where four were asked. The blank was brought in after that, and Ti, Ta, Sr and three lanthanides were tried, the last with Y standing in for them in the melt. Differences between layers were then 0.32 V off (root mean square), where 0.25 was allowed and predicting no change gives 0.44. Against the blank, ten of the 11 shifts were too negative, and two of the three measured as positive weren't reproduced. The most negative shift was about twice the largest reported for it, and for the four new elements with negative measured shifts, differences were no better than predicting none. So the check supports a large change's direction, and not its size. Most measured doses are unknown, and two values are inferred from abstracts. The other elements, and the gap, thickness and energy, are unchecked.", "properties": {"threshold shift": {"bar": "missed, with differences between layers 0.32 V off, where 0.25 was allowed and predicting no change gives 0.44, and two of three measured positive shifts not reproduced", "least_change_taken_as_resolved": "0.75 V"}}}, "limits": "There is no silicon channel, gate metal or fixed charge, and the layer was put at the interface by hand. The potentials have no explicit long-range electrostatics. PET-MAD's energies favour large dipoles more than r²SCAN's do, so it probably exaggerates differences between layers. The slab's free faces can set its gap. The melt's height is fixed by an assumed volume for each oxide, which the added thickness mostly repeats.", "zero_of_the_shifts": "The blank only adds HfO₂ to HfO₂, which should shift nothing, yet its vacuum step lies 0.26 ± 0.05 V from that of the stack with no layer, for an unknown cause. So the zero of these shifts is unsure by about that much, and those from the blank were mostly more negative than the measured ones. This layer's mean shift is negative from the blank and positive from the stack with no layer, so the calculation doesn't show which way it moves a threshold.", "cells": 125, "threshold_shift_V": {"mean": -0.134, "standard_error": 0.073}, "added_thickness_angstrom": {"mean": 1.298, "standard_error": 0.023}, "slab_gap_r2SCAN_plus_HSE06_opening_eV": {"mean": 5.011, "standard_error": 0.042}, "energy_per_cation_from_crystalline_oxide_eV": {"mean": 0.289, "standard_error": 0.03}, "single_cells_shifts_V": [0.02, -0.01, -0.87, -1.08, -0.23, 0.63, -0.53, -0.9, -0.26, -0.26, -0.36, 0.15, -1.15, -0.73, 0.21, -0.31, -0.83, -0.1, 0.31, 0.58, -0.99, 0.46, 0.2, -1.52, -0.13, 2.02, 0.48, -1.32, 0.38, 0.8, 1.4, -1.07, -0.55, -0.44, 1.01, -0.46, -1.37, 0.34, 0.65, 0.28, 1.09, -0.34, -0.46, -0.88, -1.06, 1.54, 0.44, 1.53, 0.59, 0.05, -0.5, 0.72, 0.69, -0.11, 0.46, -0.73, -0.64, 0.42, 0.51, 0.38, 0.2, -0.92, -0.79, 0.28, -1.56, 1.05, -0.21, -0.43, -1.58, 0.09, -0.16, 0.33, -1.68, 0.05, -1.6, -0.78, -0.2, -1.72, 0.5, 0.14, 0.74, 0.41, -1.17, 0.35, -0.46, -0.72, 0.3, -0.03, -0.15, -0.33, -0.31, -0.31, 2.29, 0.03, -1.43, -0.08, -0.08, -0.75, -0.8, 0.03, -1.13, -0.88, 1.4, 0.75, -0.65, -1.03, 0.08, -1.22, -0.16, -0.89, 0.56, 0.83, -0.49, 0.2, -0.95, 0.14, 0.34, -0.79, 0.32, 1.39, -1.01, -1.4, -0.02, 1.77, -0.61], "report": "Means over 125 cells, each ± its standard error. Of its oxygens, 50% also bind Si and 56% Hf. Its depths have a standard deviation of 2.1 Å.\nMg: effective coordination number 4.2, with Mg–O bonds of 2.02 Å. Of its oxygens, 56% also bind Si and 59% Hf. Its depths have a standard deviation of 2.1 Å.\nAgainst the stack with no layer, Si–O–Si bridges change by −3.4 ± 0.2 a cell, and oxygens on just one Si by +7.0 ± 0.4. Against the blank, whose HfO₂ itself opens about two bridges, they change by −1.4 ± 0.2 and +2.9 ± 0.4.\nThickness added to the stack with no layer: +1.30 ± 0.02 Å. The melt was held 1.28 Å taller, by an assumed 17.7 Å³ for each added cation with its oxygen, so this thickness mostly repeats an input.\nGap of the whole slab: 5.01 ± 0.04 eV, against 5.10 in the blank. It is r²SCAN's mean of 3.91 eV, plus the 1.10 eV that HSE06 adds in 4 of the cells.\nIn r²SCAN the highest filled state lies 94% on O, with 26% in the two unmelted outer layers. In r²SCAN the lowest empty state lies 50% on Hf, 44% on O, with 67% in the two unmelted outer layers. A state's shares are as our DFT code divides it among the atoms, and another division would give other shares.\nEnergy to take in a cation from BeO (space group 186, relaxed in r²SCAN in VASP) and MgO (space group 225, relaxed in r²SCAN in VASP): +0.29 ± 0.03 eV. It includes what the fast quench leaves in the glass.\nr²SCAN's root mean square force on the melted atoms was 0.16 eV/Å before it relaxed them. The largest force left in a cell has a median of 0.10 eV/Å, and is at most 1.51.", "run_times": ["melt and quench of 2 cells with the learned potential PET-MAD, 64 runs (160 atoms): 2,148 to 7,943 s each on 4 vCPUs (AMD EPYC, Intel Xeon).", "r²SCAN relaxation in our DFT code, 126 runs (160 atoms): 101 to 791 s each on 16 vCPUs (AMD EPYC, Intel Xeon).", "HSE06 single point in our DFT code, 4 runs (160 atoms): 426 to 880 s each on 16 vCPUs (AMD EPYC, Intel Xeon)."]}